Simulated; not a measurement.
{"formula": "Rb5PSe4Cl2", "space_group": "Amm2", "property": "refractive index and optical absorption", "method": {"name": "r²SCAN+rVV10 by independent particles, moved to HSE06's gap, without excitons, local fields, phonons or spin–orbit coupling", "program": "dft", "known_error": "In our tests on 54 crystals with direct gaps over 1.2 eV, it missed the refractive index measured below the gap by 3% on average, while Abbe numbers were about a quarter too high, and absorption near the edge was often only half the measured."}, "notes": ["The onsets share the error of HSE06's gap. In our tests on 150 semiconductors to which it gave 1 to 4 eV, HSE06 missed the measured gap by 0.3 eV on average, and was up to about 1 eV too narrow in ionic ones.", "Coordinates of k are in the reciprocal axes of the conventional cell.", "The remaining notes are on the crystal's structure and ground state.", "The gap in r²SCAN+rVV10 is typically 20 to 30% too narrow, by our tests."], "values": {"refractive_index_at_long_wavelengths": 1.82, "electronic_permittivity": 3.33, "refractive_index_at_589_nm": 1.88, "refractive_index_at_589_nm_by_polarisation": {"along a": 1.88, "along b": 1.89, "along c": 1.88}, "birefringence_at_long_wavelengths": 0.003, "birefringence_at_589_nm": 0.001, "abbe_number": 18, "onset_of_direct_absorption_at_1_per_μm_eV": 3.48, "onset_above_band_gap_eV": 0.62, "onset_of_direct_absorption_at_10_per_μm_eV": 4.09, "direct_absorption_at_589_nm_per_μm": 0, "efficiency_of_an_ideal_solar_cell_0.5_μm_thick_by_direct_absorption_percent": 1.8}, "structure": {"cell": {"a": 9.996, "b": 10.907, "c": 7.903}, "sites": [["Rb", "2a", 0, 0, 0], ["Rb", "8f", 0.2537, 0.1905, 0.4979], ["P", "2b", 0.5, 0, 0.0292], ["Se", "4c", 0.3192, 0, 0.8659], ["Se", "4e", 0.5, 0.1626, 0.1942], ["Cl", "4d", 0, 0.242, 0.2476]], "relaxed_in": "r²SCAN+rVV10", "starting_structure": "a calculated one from the Alexandria database"}, "ground_state": {"method": "r²SCAN+rVV10", "program": "dft", "energy_above_hull_meV_per_atom": 73, "magnetic_order": "none"}, "notes_on_the_results": {"notes": ["Every transition is moved up by 0.69 eV, which makes the least direct gap 2.86 eV, as in HSE06. That is also its band gap.", "The transition across r²SCAN+rVV10's least direct gap, at the zone-boundary point k = (0, 1, 0), is weak: its Kane energy 2|p|²/m is 0.02 eV, as a mean over polarisations (0.00 along a, 0.07 along b and 0.00 along c). The first transition at that point whose mean Kane energy is 1 eV or more lies 2.87 eV higher.", "Direct absorption that is under 1 per μm, but can still matter in a thick piece, begins at the least direct gap of 2.86 eV.", "Some polarisation reaches 1 per μm at 3.44 eV, and at 3.71 eV all of them do, a spread of 0.27 eV. By axis, it is first reached at 3.46 eV along a, 3.71 eV along b and 3.44 eV along c. In between, the strongest absorption falls back to 1.6 per μm, at 3.67 eV.", "Up to 10 eV, the mean ε₂, smoothed by 0.1 eV, has peaks of 1.6 at 4.4 eV, 4.3 at 5.9 eV, 4.5 at 7.6 eV and 4.5 at 9.0 eV.", "Sunlight (AM1.5G) offers 2.7 mA/cm² above the band gap of 2.86 eV, of which a film 500 nm thick on a mirror, with no reflection at its front, absorbs 0.8. With only the radiative loss of a perfect absorber with that gap, a film's efficiency would be 1.8%."]}, "run_times": {"this_property": ["HSE06 single point (12 atoms, 32 k-points): 30 s on 16 vCPUs (Intel Xeon).", "r²SCAN+rVV10 single point with independent-particle optics (12 atoms, 48 k-points, 24-point k-mesh for the optics, 138 bands, k·p interpolation between the k-points): 54 s on 4 vCPUs (Intel Xeon).", "r²SCAN+rVV10 single point with independent-particle optics (12 atoms, 48 k-points, 1 k-point for the optics, 25 empty bands): 41 s on 4 vCPUs (Intel Xeon).", "Together these used 14 vCPU-minutes."]}}